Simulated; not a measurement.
{"formula": "Ca2AgBiS4", "space_group": "Fmm2", "property": "point defect", "of": {"defect": "Ca on Ag's site"}, "method": {"name": "HSE06 supercell at one k-point, with the atoms held where r²SCAN left them after a search in PBEsol, and corrected for its size", "program": "VASP 6.6.1, with our DFT code for the band gap and the permittivities, and pydefect 0.10.1 for the correction"}, "notes": ["Charges from +1 to −1 were calculated, in a supercell of 48 atoms whose images lie 10.6 Å apart. There, at one mean-value k-point, away from Γ, VASP relaxed eleven defect structures with PBEsol, and then, with r²SCAN, the best at each charge that the defect held. A relaxation stops, often at its first step in the second functional, once it is predicted to gain under 4 meV more in the first or 8 meV in the second, and that gain is counted. One that runs out of steps may have up to 50 meV left. The size correction (after Kumagai and Oba) uses a static permittivity of 26 to 71 by axis.", "Only the nearest neighbours are listed, so longer bonds may be left out.", "A shallow level's depth isn't the hybrid's own, since the model takes its mass and permittivity from the study in r²SCAN.", "The remaining notes are on the crystal's structure and ground state.", "The ground state's two gaps alone don't show whether spin–orbit coupling has inverted the bands.", "r²SCAN puts Cu's and Ag's filled d levels too high, so such a compound's gap is typically 0.6 to 1.1 eV too narrow, and can close.", "With spin–orbit coupling a gap in r²SCAN is usually too narrow, unless the bands are inverted, so it needn't be nearer the real one than the gap without."], "caution": "Some of these results are doubtful; see the notes after them.", "structure": {"cell": {"a": 8.003, "b": 11.466, "c": 8.03}, "sites": [["Ag", "4a", 0, 0, 0], ["Ca", "8b", 0.25, 0.25, 0.2178], ["Bi", "4a", 0, 0, 0.4846], ["S", "8c", 0, 0.2459, 0.4687], ["S", "8d", 0.2394, 0, 0.7117]], "relaxed_in": "r²SCAN", "starting_structure": "a calculated one from the Alexandria database"}, "values": {"host_band_gap_eV": 1.31, "stable_charges": [1, 0], "transition_levels": [{"charges": "+1/0", "above_valence_band_eV": 1.31, "below_conduction_band_eV": 0.0, "kind": "shallow donor"}]}, "ground_state": {"method": "r²SCAN", "program": "our DFT code", "energy_above_hull_meV_per_atom": 13, "magnetic_order": "none"}, "notes_on_the_results": {"notes": ["VASP then ran HSE06 on three of the defect's structures and on the perfect cell, with the atoms held. Those are the states that were stable in r²SCAN or might become so, and the hybrid hasn't tested any other charge. The valence-band top is the perfect cell's highest level, moved by r²SCAN's step from its k-point to the true top, and the gap of 1.3 eV is HSE06's by our DFT code. These values leave out spin–orbit coupling, which narrows the ground state's gap by 0.68 eV.", "As the Fermi level rises through the gap, the defect's charge goes from +1 to 0. (+1/0) is shallow: no deeper state of its electron was found, and a hydrogen-like model with a calculated band mass of 0.25 free-electron masses binds it by under 0.01 eV. No negative state was found to be stable in the gap.", "Counting from the valence-band top, the study from r²SCAN's energies, in the same gap, has (+1/0) shallow, under 0.01 eV from the conduction-band bottom by a hydrogen-like model.", "At a charge of +1, it has 6 S at 2.80 to 2.93 Å, where Ag had 6 S at 2.69 to 3.01 Å, and lies 0.5 Å off the site.", "At a charge of −1 the extra electrons spread widely from each of the search's usual starting structures that settled in PBEsol, whose conduction band lies too low. So four distorted starting structures were relaxed again at a k-point where that band lies 0.12 eV higher. None gave a settled structure with those electrons localised in the gap. A DX centre isn't ruled out."], "on_the_method": {"known_error": "This sort of defect wasn't checked systematically, but donors' levels deeper than 0.1 eV were 0.3 eV from measured ones on average, and anion vacancies' 0.5 eV."}}, "run_times": {"this_property": ["Our DFT code, r²SCAN single point (8 atoms, 4×4×4 k-mesh): 14 s on 4 vCPUs (AMD EPYC).", "Our DFT code, HSE06 single point with band energies (8 atoms, 75 k-points, bands at 7 k-points): 79 s on 16 vCPUs (AMD EPYC).", "Our DFT code, HSE06 single point (8 atoms, 75 k-points): 37 s on 16 vCPUs (AMD EPYC).", "Our DFT code, r²SCAN single point with band energies (8 atoms, 5×5×5 k-mesh, bands at 4 k-points): 10 s on 4 vCPUs (AMD EPYC).", "Our DFT code, r²SCAN DFPT Γ-point phonons, permittivity and Born charges with their ground state (8 atoms, 128 k-points, 9×9×9 k-mesh for the density and further k-points of its own for the field's response): 2.1 min on 16 vCPUs (AMD EPYC).", "Our DFT code, r²SCAN DFPT Γ-point phonons with their ground state (8 atoms, 432 k-points): 50 s on 16 vCPUs (AMD EPYC).", "pydefect, finite-size charge corrections, 11 runs: 2 to 3 s each on 4 vCPUs, summing to 25 s.", "Its runs, timed or not, include those on the perfect crystal, and the semilocal search for the defect's structures."]}}